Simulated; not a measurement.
{"formula": "Hf6InAl", "space_group": "P4/mmm", "property": "orbital make-up of the electronic states", "method": {"name": "r²SCAN, with Löwdin's projections of the states", "program": "our DFT code", "known_error": "In our tests on 61 crystals, our DFT code and VASP agreed within 0.05 eV on a centre and 1 point on a share nine times in ten, but another choice of orbitals often changes a share by 10 to 60% of itself, and typically moves a centre by 0.1 eV, or by 0.3 for an early metal's d and 0.7 for a metal's p."}, "notes": ["Our DFT code projects the states on free atoms' orbitals, made orthogonal by Löwdin's method, and our own script averages over energy, so counts and shares are approximate.", "A shell's centre is the mean energy of the middle 80% of its filled states, over all its element's atoms, and its marks are the means around their 10% and 90% points. Its count includes its share of the bonds, so a formally empty shell has one too.", "Energies are from the Fermi level, and states are counted down to −17 eV. A shell may have gaps between its marks, so its centre is a mean and needn't be a level. Weight in a distant band can pull a mark far out, and the centre too.", "Densities of states are of both spins, and are converged to about 5%, except beside narrow peaks and in dips. Those at the Fermi level are averaged over about 0.1 eV, so beside a steep edge they take in its tail.", "The rest of the states lies in shells that aren't named, such as most elements' outer s, or in no orbital, as between the atoms. Most metals' empty p shells aren't projected on, so their neighbours' counts and shares take in part of that weight.", "These states are calculated without spin–orbit coupling, which would split Hf 5d and In 5p."], "structure": {"cell": {"a": 4.367, "c": 8.737}, "sites": [["Hf", "1a", 0, 0, 0], ["Hf", "1b", 0, 0, 0.5], ["Hf", "4i", 0, 0.5, 0.2567], ["In", "1c", 0.5, 0.5, 0], ["Al", "1d", 0.5, 0.5, 0.5]], "relaxed_in": "r²SCAN", "starting_structure": "a calculated one from the Alexandria database"}, "values": {"filled_shells": {"Hf 5d": {"electrons_per_atom": 3.1, "centre_eV": -1.68, "lower_mark_eV": -4.3, "upper_mark_eV": -0.3}, "In 5s": {"electrons_per_atom": 1.0, "centre_eV": -6.61, "lower_mark_eV": -8.0, "upper_mark_eV": -4.1}, "In 5p": {"electrons_per_atom": 2.4, "centre_eV": -2.77, "lower_mark_eV": -5.2, "upper_mark_eV": -1.2}, "Al 3p": {"electrons_per_atom": 2.4, "centre_eV": -2.65, "lower_mark_eV": -5.0, "upper_mark_eV": -1.1}}, "states_at_the_fermi_level_per_eV_per_atom": 0.73, "mean_states_per_eV_per_atom_in_ranges_from_the_fermi_level": {"−1.5 to 0 eV": 0.84, "−0.3 to 0 eV": 0.83, "0 to 0.3 eV": 0.6, "0 to 1.5 eV": 0.83}, "shares_at_the_fermi_level_percent": {"Hf 5d": 81, "In 5p": 4, "Al 3p": 4, "the rest": 10}, "states_at_the_fermi_level_per_eV_per_atom_of_its_element": {"Hf 5d": 0.79, "In 5s": 0.02, "In 5p": 0.26, "Al 3p": 0.23}}, "ground_state": {"method": "r²SCAN", "program": "our DFT code", "energy_above_hull_meV_per_atom": 9, "magnetic_order": "none"}, "notes_on_the_results": {"notes": ["Within 1.5 eV of the Fermi level the density of states, per eV and atom and averaged over about 0.1 eV, is highest (1.30) at +0.55 eV. It stays above half of that from +0.28 to +1.18 eV. Within 1.5 eV of the Fermi level it is lowest (0.15) at the upper end of that range."]}, "run_times": {"this_property": ["Our DFT code, r²SCAN single point with density of states (8 atoms, 256 k-points, 1,800-point k-mesh for the density of states): 18 s on 16 vCPUs (AMD EPYC)."]}}